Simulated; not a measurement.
{"formula": "NaCa2ScCl8", "space_group": "P2/m", "property": "band gap", "method": {"name": "HSE06, without phonons or spin–orbit coupling, but for the values that name the coupling", "program": "dft"}, "notes": ["Coordinates of k are in the reciprocal axes of the conventional cell."], "structure": {"cell": {"a": 6.021, "b": 8.112, "c": 6.348, "beta": 90.28}, "sites": [["Na", "1a", 0, 0, 0], ["Ca", "2l", 0.5, 0.2466, 0.5], ["Sc", "1b", 0, 0.5, 0], ["Cl", "2m", 0.2624, 0, 0.3385], ["Cl", "2n", 0.2475, 0.5, 0.3257], ["Cl", "4o", 0.2302, 0.2781, 0.8454]], "relaxed_in": "r²SCAN+rVV10", "starting_structure": "a calculated one from the Alexandria database"}, "values": {"band_gap_eV": 5.36, "gap_type": "indirect", "valence_top_at": "zone-boundary point k = (0.5, 0, 0)", "conduction_bottom_at": "zone-boundary point k = (0.5, 0.5, −0.5)", "least_direct_gap_eV": 5.4, "least_direct_gap_at": "Γ", "band_gap_with_spin_orbit_eV": 5.36}, "ground_state": {"method": "r²SCAN+rVV10", "program": "dft", "energy_above_hull_meV_per_atom": 23, "band_gap_eV": 4.19, "magnetic_order": "none"}, "notes_on_the_results": {"notes": ["Spin–orbit coupling doesn't change the gap in r²SCAN on this structure, and so is taken not to change HSE06's."], "on_the_method": {"known_error": "In our tests on ten ionic halides to which it gave 4 to 6 eV, HSE06 was 1.1 to 2.6 eV narrower than the measured band gap."}}, "run_times": {"this_property": ["HSE06 single point with band energies (12 atoms, 3×3×3 k-mesh, bands at 8 k-points): 16 s on 16 vCPUs (Intel Xeon).", "r²SCAN single point, 2 runs (12 atoms): 7 s (36 k-points) and 16 s (120 k-points) on 4 vCPUs (Intel Xeon).", "r²SCAN single point with band energies, 2 runs (12 atoms, 36 k-points): 7 s (bands at 55 k-points) and 11 s (bands at 100 k-points) on 16 vCPUs (Intel Xeon).", "r²SCAN single point with band energies (12 atoms, 36 k-points, bands at 15 k-points): 11 s on 4 vCPUs (Intel Xeon).", "r²SCAN+SOC single point with band energies (12 atoms, 36 k-points, with a search for the band edges over many further k-points): 29 s on 16 vCPUs (Intel Xeon).", "Together these used 19 vCPU-minutes.", "Of these, the runs added for a study of the band edges with spin–orbit coupling (methods run: r²SCAN, r²SCAN+SOC) used 15 vCPU-minutes.", "A calculation may also rest on runs that weren't added for it."]}}